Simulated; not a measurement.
{"formula": "MgNH", "space_group": "P6/m", "property": "lattice thermal conductivity", "of": {"temperature_K": 600}, "method": {"name": "the phonons' Boltzmann equation with three-phonon, four-phonon and isotope scattering, and wave-like tunnelling between branches, on forces from r²SCAN", "program": "The DFT code, phono3py 4.13 and FourPhonon 1.3, with our own scripts for the force constants", "known_error": "In our tests near 300 K, some in PBEsol, crystals that were too anharmonic for this method or had imaginary modes came out at 0.3 to 4 times the measured value."}, "notes": ["An element's sites are numbered in the order in which the structure lists them.", "Wavevectors q are in the reciprocal axes of the conventional cell.", "The remaining notes are on the crystal's structure and ground state.", "A real form can lie above another if it is made at high pressure or temperature. DFT can also misrank two forms, as r²SCAN puts rutile above anatase, and hcp Co above bcc.", "The gap in r²SCAN is typically 20 to 30% too narrow, by our tests."], "caution": "Some of these results are doubtful; see the notes after them.", "structure": {"cell": {"a": 11.551, "c": 3.683}, "sites": [["Mg", "6j", 0.0709, 0.4269, 0], ["Mg", "6k", 0.1342, 0.7181, 0.5], ["N", "6j", 0.1376, 0.632, 0], ["N", "6k", 0.0756, 0.3459, 0.5], ["H", "6j", 0.2377, 0.6649, 0], ["H", "6k", 0.0571, 0.2493, 0.5]], "relaxed_in": "r²SCAN", "starting_structure": "a measured one from the Crystallography Open Database"}, "values": {"conductivity_W_per_m_K": null}, "ground_state": {"method": "r²SCAN", "program": "dft", "energy_above_hull_meV_per_atom": 6, "magnetic_order": "none"}, "notes_on_the_results": {"notes": ["The conductivity isn't settled, since at 600 K the calculated widths of its phonons are on average 94.2% of their frequencies, counting none as over 100%, and we trust this perturbation theory only up to 8%. Without four-phonon scattering, whose calculated rates are unsure once they are so high, the mean width would be 12.0%. The fitted force constants give no imaginary phonon.", "The mesh of phonons is too coarse for it. The solution itself came to 0.73 W/(m K), as a mean over directions. That and the figures below may be far off, and count as no values. In our tests, crystals that were too anharmonic mostly came out at 0.4 to 0.9 times their measured conductivities, but CuI at 4 times. The force constants were fitted to the forces in 40 randomly displaced supercells, with Born charges found by perturbation theory with r²SCAN.", "By direction, the solution came to 0.96 W/(m K) in the plane of a and b, and 0.27 along c. These values by direction aren't settled, since the mesh of phonons is too coarse for them.", "The heat capacity is 2.82 MJ/(m³ K). In displacements as large as classical thermal motion's, the cubic forces are 27% of the harmonic ones. The strongest bonds set that figure, which says little of a loosely held atom. Over all the modes, most of which carry little heat, the phonons' widths are on average 94.2% of their frequencies, and would be 12.0% without four-phonon scattering. Four-phonon collisions make 79% of the scattering of those that carry the heat.", "Half of the heat is carried by phonons below 39 cm⁻¹, and nine tenths below 313, in a spectrum that reaches 3460 and whose widest gap runs from 865 to 3373. Half is carried by free paths of over 1.3 nm, in modes that hold 0.12% of the heat capacity. Half is carried by phonons that are faster than 2.6 km/s, and half by those that live longer than 1.00 ps. These medians follow whichever modes still carry the heat, so more scattering can raise them.", "By frequency, in steps of 50 cm⁻¹ from zero, the shares of the heat are 57, 10, 8, 5, 4, 4, 3, 2, 2 and 1%, with 4% above 500. By branch, counted from the lowest at each wavevector, the first 6 carry 2, 56, 2, 3, 4 and 0%, and the other 102 together 32%.", "These are the 8 modes with the largest shares of the heat on this mesh of 117 wavevectors, each with its number of equivalent wavevectors, its frequency, speed and lifetime, and their joint share: branch 2 at q = (1/3, 0, 0), ×6, 40 cm⁻¹, 2.6 km/s, 1.8 ps, 49.8%; branch 2 at q = (1/3, 0, 1/13), ×12, 48 cm⁻¹, 3.7 km/s, 0.07 ps, 5.8%; branch 7 at q = (1/3, 0, 0), ×6, 103 cm⁻¹, 3.1 km/s, 0.27 ps, 5.2%; branch 5 at q = (1/3, 0, 0), ×6, 77 cm⁻¹, 1.4 km/s, 1.00 ps, 3.9%; branch 4 at q = (1/3, 0, 1/13), ×12, 80 cm⁻¹, 4.8 km/s, 0.01 ps, 1.6%; branch 3 at q = (0, 0, 1/13), ×2, 56 cm⁻¹, 7.8 km/s, 0.03 ps, 1.5%; branch 4 at q = (1/3, 0, 0), ×6, 69 cm⁻¹, 4.8 km/s, 0.01 ps, 1.1%; branch 1 at q = (1/3, 0, 0), ×6, 30 cm⁻¹, 3.5 km/s, 0.02 ps, 0.9%. The modes nearest Γ also stand for the longer waves that the mesh misses, so their shares, and those of the lowest frequencies, depend on the mesh. The four-phonon rates are sampled at random, so the lifetime and share of a mode that is scattered mostly that way can be far off.", "It would be 93% higher without four-phonon scattering, the same with one isotope of each element, and the same by relaxation times. Tunnelling between modes gives 96% of it, or 0.70 W/(m K), which is left out of the shares of the heat above. In grains of 100 nm, whose walls scatter every phonon, it is 0.73 W/(m K), or 100% as much. That includes 0.70 W/(m K) of tunnelling, which was calculated again with the walls' scattering added to the modes' widths. Of the heat in those grains, tunnelling aside, half is carried below 42 cm⁻¹ and nine tenths below 316, and the lowest three branches carry 59%. Tunnelling isn't calculated again for the mean values without four-phonon scattering and with one isotope of each element, but is held at 0.70 W/(m K).", "By the fitted force constants, the lowest optical mode at Γ is 83 cm⁻¹, moving the atoms mostly along c, with 61% of its kinetic energy on Mg (32% on Mg1 and 29% on Mg2) and 30% on N (18% on N2 and 11% on N1); and the lowest mode of the waves that double the cell, at M, is 46 cm⁻¹, moving the atoms mostly along c, with 62% of its kinetic energy on Mg (31% on Mg2 and 30% on Mg1) and 33% on N (18% on N2 and 15% on N1). A mode can be low because its atoms are heavy, so these shares needn't show which atom is held most loosely.", "At 600 K its phonons are strongly damped. Heat then also shifts their frequencies, which is left out, and can change the value by a third or more. The widths and the four-phonon share may be too high, and the conductivity too low, since the crystal has stiff bonds, with phonons up to 3460 cm⁻¹, and where such bonds swing, as in a molecular ion, this method can overstate four-phonon scattering. Hydrogen's zero-point motion is large, and its effect on the force constants is left out. In our test, r²SCAN gave LiH 1.5 times its measured conductivity, and NaH 3 times a pressed pellet's.", "A separate calculation of its harmonic spectrum, by frozen waves, found no imaginary mode at its own wavevectors.", "The remaining notes are on the crystal's structure and ground state.", "The crystal lies 6 meV per atom above another structure of this formula, one from our own calculations in space group Pnma."]}, "run_times": {"this_property": ["Drawing of randomly displaced supercells: 4 s on 4 vCPUs (AMD EPYC).", "r²SCAN single point, 44 runs: from 7 s (144 atoms, 1 k-point) to 46 s (180 atoms, 2×2×2 k-mesh) on 16 vCPUs, summing to 11 min.", "r²SCAN DFPT permittivity and Born charges with their ground state (36 atoms, 72 k-points, further k-points of its own for the field's response): 27 s on 16 vCPUs (AMD EPYC).", "phono3py and FourPhonon, phonon Boltzmann transport with three-phonon scattering and randomly sampled four-phonon processes, after a fit of force constants to given forces (36 atoms, 117 three-phonon q-points): 5.1 min on 16 vCPUs (Intel Xeon).", "Together these used 4.3 vCPU-hours."]}}